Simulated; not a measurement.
{"formula": "Sr8CuGa2", "space_group": "C2/m", "property": "Bader charges", "method": {"name": "r²SCAN, with Bader's analysis of the density", "program": "our DFT code", "known_error": "In our tests on over 100 crystals, our DFT code's and VASP's mean charges of an element differed by 0.01 e in the median, and by about 0.3 e at most, in perchlorates, where our DFT code's match a calculation with all the electrons."}, "notes": ["Sites are numbered by element in the order of the structure's list, and are given only where an element's atoms differ by 0.05 e or more.", "A Bader charge is not an oxidation state: in a salt it's usually smaller, and in an alloy it also counts how the atoms share the space.", "Our own script averages the atoms' charges, and gives any maximum of the density on a bond between two like atoms of a non-metal or metalloid to those atoms.", "Electrons between the atoms, as in an electride, count as an atom's unless the density has a maximum there."], "caution": "The crystal's structure or ground state is in some doubt; see the notes after the results.", "values": {"mean_charges_e": {"Sr": 1.02, "Cu": -2.58, "Ga": -2.79}, "charges_of_unlike_sites_e": {"Sr1": 0.91, "Sr2": 1.13, "Sr3": 1.05, "Sr4": 0.99}, "mean_basin_volumes_Å3": {"Sr": 28.8, "Cu": 63.3, "Ga": 63.0}}, "structure": {"cell": {"a": 20.331, "b": 5.54, "c": 7.784, "beta": 106.71}, "sites": [["Sr", "4i", 0.0952, 0, 0.442], ["Sr", "4i", 0.167, 0, 0.964], ["Sr", "4i", 0.2909, 0, 0.6802], ["Sr", "4i", 0.4646, 0, 0.2004], ["Cu", "2a", 0, 0, 0], ["Ga", "4i", 0.3148, 0, 0.2881]], "relaxed_in": "r²SCAN", "starting_structure": "a calculated one from the Alexandria database"}, "ground_state": {"method": "r²SCAN", "program": "our DFT code", "energy_above_hull_meV_per_atom": 63, "magnetic_order": "antiferromagnetic"}, "notes_on_the_results": {"notes": ["The remaining notes are on the crystal's structure and ground state.", "Only some starts reach its moments, and DFT often gives such a metal moments that the real one lacks, so this one's may not be real."]}, "run_times": {"this_property": ["Our DFT code, r²SCAN single point with Bader charges, 2 runs (11 atoms, 243 k-points, spin-polarised): 8.9 to 16 min each on 16 vCPUs (AMD EPYC)."]}}